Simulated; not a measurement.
{"film": "amorphous In–Ga oxide (In:Ga = 2:1)", "defect": "one added H", "series": "Added H atoms in amorphous In–Ga oxide (In:Ga = 2:1), from site to site", "method": "Plane-wave PAW DFT in our DFT code, at the one k-point (¼, ¼, ¼) and at the film's own fixed lattice. r²SCAN found the structures, with the middle of a smooth cutoff at 330 eV in the searches and then at 540 eV. HSE06, DD-PBE0 and HISS are single points at those structures, at 510 eV. DD-PBE0 has 1/ε∞ = 0.259 of exact exchange, by the film's calculated ε∞, and HISS is a double range-separated hybrid. An even number of electrons was relaxed without spin, and then tested for a lower magnetic state in r²SCAN, but in the hybrids only at saddles with a narrow gap. \"HSE06, relaxed\" is no single point, but has each structure converged again in HSE06. At each charge DFT relaxed starting structures about the site, and for a full shell that stayed there a learned potential proposed more. The lowest form at the site was taken, which needn't be the lowest in the cell. Where hops were searched, it then settled, step by step, into any lower minimum that it reaches with its electrons kept, either over less than 0.2 eV or, if that minimum is no hop away, by a way no higher than its lowest hop. Values are for the settled form unless they say otherwise. H was searched throughout one sphere, of radius 3.5 Å about an O, so its forms lie at different places. At +1 it's a hydroxyl. At −1 it was searched as H⁻ on metal, and separately as a hydroxyl beside two electrons that metals trap within 4.2 Å of the H, and a level takes the lower of those in each method unless it says otherwise. That second search mostly began by drawing two metals together as the O between them made way. It had no learned potential, hops or settling, so how fast its form arises is unknown, and charge 0 wasn't started from it. A hop moves an O or H by over 1.5 Å to another site, or changes what an H is bonded to. It keeps any trapped electrons at every minimum and saddle on its way, and in r²SCAN has a barrier back of at least 0.15 eV. Its barrier is r²SCAN's highest saddle over the start, with no zero-point energy or correction for images. Where it has several, those within 0.1 eV of that one were tested too, and some lower ones, as where its prefactor is large. Its rate adds the waiting time over any of them that lengthens the wait by a quarter or more in some method. An untested one may still be the slowest. A rate is along that one way, and counts no time in any minimum but the start. A hop's end may fall further. A single hop may be undone, so these aren't the activation energies of diffusion. Climbing-image nudged elastic bands (NEBs) ran towards the likeliest neighbouring minima. A saddle was sought at each hump, and any that converged was relaxed down both sides, until saddles, or NEBs with no hump, joined the two ends, or a few rounds had run. The lowest hops found are given, with each sort of end in turn. Rates are from harmonic transition-state theory with quantum modes and no thermal expansion, times Skodje and Truhlar's tunnelling factor for a parabolic barrier. A prefactor is one saddle's rate divided by exp(−barrier/kT), so it includes the zero-point energy, which the barrier leaves out. Every method's rate has r²SCAN's prefactor, in which any other mode within 15 cm⁻¹ of zero counts as 15. The modes are the whole cell's, at the lower cutoff. Structures and charges are r²SCAN's. In, Ga and Zn count as bonded to O within 2.65, 2.35 and 2.5 Å, and to H within 2.45, 2.2 and 2.25. A bond to O is broken or made if it passes that by 0.15 Å on both sides. Coordinates are in Å from the O, the vacant site, the H or the middle of two H.", "film's_making": "The film is modelled by 8 cubic, periodic and stoichiometric cells of 180 atoms, with no surface and no hydrogen of their own. A learned potential cooled each from a melt, at 10 K/ps from 1,900 to 700 K, at no pressure. r²SCAN relaxed the cells to zero pressure, though a cube keeps a shear stress of about 1 GPa, and aged them: it put a vacancy (neutral, and +2) or a proton at each O, or a hydride beside each metal atom, relaxed, undid that and relaxed again, and kept any form that was over 0.04 eV lower with no O–O or metal–metal bond. A wider search can still find lower ones. A sputtered or ALD film isn't made so, and its structure may differ.", "known_errors": "At 34 sites r²SCAN's search was repeated with twice the effort and another seed. Of their 50 lowest barriers, 37 stayed within 0.05 eV. The rest moved by a median of 24%, and three several-fold, mostly as the defect began in another form. At the full cutoff and with opposite finite differences, 12 hops' r²SCAN prefactors moved by 0.08 of a decade (root mean square; 20%), but the harmonic approximation itself wasn't tested. Converged again in cells eight times as large, in r²SCAN at the lower cutoff, 61 barriers moved by 0.10 eV (root mean square; 12% of their mean), and most where the defect rearranges the film widely. Nine more had saddles whose filled level lay over r²SCAN's conduction edge or within 0.3 eV of it, and at least four of those ionised. Even with their electrons kept at the defect, the nine fell by 25% on average (17% in HSE06 at those structures), and two by over 75%. At the same structures, 31 r²SCAN barriers differed in VASP by 0.05 eV (root mean square; 6%). Against the RPA at the same structures, 36 barriers of defects with H were on average 12% lower in r²SCAN, and 7 to 8% in HSE06 and DD-PBE0, while HISS's scattered by 12%. For 24 of bare vacancies, the root mean square difference was 5% in HSE06 and DD-PBE0, 10% in r²SCAN and 14% in HISS. ", "lab_check": "We found no measurement of single hops in a film, or of H⁻'s, so only H⁺'s long-range diffusion was tested. For H⁺ in crystalline In₂O₃, HSE06's diffusivity at 450 °C was 6 times the measured one, within our bar of 30 times, but its activation energy was 44% (0.21 eV) too high, which misses our bar of 25%. In amorphous InGaZnO₄, HSE06's diffusivity (a geometric mean of eight cells) was off from four measured ones by a factor of 12 (from the logarithms' root mean square), within the bar of 30, being about 12 times too low at 100 °C and 19 times too high at 400. Its activation energy was 54% (0.44 eV) over the slope through those four, which misses the bar of 25%, and the other methods' were 46 to 68% over. The search was widened after the first comparison, in which HSE06 had a factor of 14 and 61%. The four are from one study, by way of a later paper's figure, of films rich in H whose ratio we took to be 1:1:1, and don't lie on one line: deuterium's slope up to 200 °C is 0.89 eV, and H's from 300 °C is 1.29. In crystalline ZnO, where we set no bar as measured slopes disagree, HSE06's diffusivity at 300 °C was about 85 times two measured ones, which traps may lower. Models of films' anneals and transistors' drift that were built on like calculations have missed their tests against measurements.", "cell": {"atoms": "In48 Ga24 O108", "side_Å": 13.15, "film's_density_g/cm³": 6.44}, "site": "cell 2, site 110, an O that was chosen at random, apart from its cell's others", "charges": [{"charge": "+1", "start": {"hydrogen_is": "a hydroxyl", "hydrogen": [{"nearest_O_Å": 0.989, "next_O_Å": 1.87, "between_those_O_Å": 2.82, "nearest_O's_metals": "In at 2.11 Å (5 O), In at 2.25 Å (5 O), In at 2.31 Å (6 O)", "Bader_charge_e": 0.6}]}, "search": "16 relaxations at neighbouring places, 34 NEBs and 44 saddles", "hops": [{"hop": "the proton moves to another O", "saddles_on_the_way": 1, "H_moves_Å": [1.72], "film's_change": {"furthest_move": "O by 0.66 Å", "move_over_0.5_Å": "1 O", "bonds_broken": "2 In–O"}, "saddle": {"its_unstable_mode_moves_most": "H", "hydrogen": [{"nearest_O_Å": 1.222, "next_O_Å": 1.25, "between_those_O_Å": 2.46, "nearest_O's_metals": "Ga at 2.04 Å (5 O), In at 2.18 Å (6 O), In at 2.20 Å (6 O)", "Bader_charge_e": 0.61}], "atoms_within_3.5_Å_of_the_moving_H_xyz": "H 0.00 0.00 0.00; O -0.49 -1.07 0.33; O 0.72 1.02 -0.12; In 2.17 -0.56 0.39; O 1.25 -0.76 -1.86; In -2.54 -0.33 0.32; O -2.17 0.45 -1.60; In -0.03 2.57 1.06; O -1.87 1.63 1.38; In -0.71 -0.69 -2.76; In -0.31 -1.75 2.42; In 1.68 1.29 -2.14; Ga -0.71 -2.96 -0.39; O -0.04 0.18 3.15; O 1.82 -1.89 1.96; O -1.65 -2.30 -1.87; O -0.17 1.55 -3.07", "imaginary_wavenumber_cm⁻¹": 1056}, "end": {"hydrogen_is": "a hydroxyl", "hydrogen": [{"nearest_O_Å": 1.004, "next_O_Å": 1.67, "between_those_O_Å": 2.65, "nearest_O's_metals": "Ga at 2.00 Å (5 O), In at 2.19 Å (6 O), In at 2.23 Å (6 O)", "Bader_charge_e": 0.61}]}, "end_over_the_start_eV": {"r²SCAN": 0.31, "HSE06": 0.3, "DD-PBE0": 0.3, "HISS": 0.32, "HSE06, relaxed": 0.29}, "barrier_eV": {"r²SCAN": 0.57, "HSE06": 0.61, "DD-PBE0": 0.62, "HISS": 0.69, "HSE06, relaxed": 0.6}, "barrier's_range_across_methods": {"eV": 0.11, "percent_of_their_mean": 18}, "zero-point_change_eV": -0.14, "rates": {"100 °C": {"prefactor_THz": 1200.0, "log10_of_the_rate_per_second": {"r²SCAN": 7.3, "HSE06": 6.9, "DD-PBE0": 6.8, "HISS": 5.8, "HSE06, relaxed": 7.0}, "range_in_decades": 1.5, "H's_rate_over_D's": 5.0}, "250 °C": {"prefactor_THz": 300.0, "log10_of_the_rate_per_second": {"r²SCAN": 8.9, "HSE06": 8.6, "DD-PBE0": 8.5, "HISS": 7.9, "HSE06, relaxed": 8.7}, "range_in_decades": 1.1, "H's_rate_over_D's": 3.1}, "400 °C": {"prefactor_THz": 150.0, "log10_of_the_rate_per_second": {"r²SCAN": 9.9, "HSE06": 9.6, "DD-PBE0": 9.6, "HISS": 9.0, "HSE06, relaxed": 9.7}, "range_in_decades": 0.8, "H's_rate_over_D's": 2.4}}}, {"hop": "the proton moves to another O", "saddles_on_the_way": 1, "H_moves_Å": [1.83], "film's_change": {"furthest_move": "In by 0.58 Å", "move_over_0.5_Å": "1 In and 1 O", "bonds_broken": "1 In–O"}, "saddle": {"its_unstable_mode_moves_most": "H", "hydrogen": [{"nearest_O_Å": 1.162, "next_O_Å": 1.27, "between_those_O_Å": 2.33, "nearest_O's_metals": "In at 2.08 Å (5 O), In at 2.17 Å (6 O), In at 2.31 Å (6 O)", "Bader_charge_e": 0.59}], "atoms_within_3.5_Å_of_the_moving_H_xyz": "H 0.00 0.00 0.00; O 0.25 0.92 0.66; O 0.48 -0.89 -0.78; In 1.37 -0.98 1.34; In 1.14 1.41 -1.25; O -1.13 -1.70 1.40; In -1.37 -1.03 -1.83; O -0.77 1.24 -2.14; O -2.75 0.13 -0.61; In -0.71 2.24 1.96; Ga -2.36 1.78 -1.24; O 3.13 0.72 -0.49; In -3.07 -0.73 1.28; O 2.83 -1.91 0.16", "imaginary_wavenumber_cm⁻¹": 1009}, "end": {"hydrogen_is": "a hydroxyl", "hydrogen": [{"nearest_O_Å": 0.988, "next_O_Å": 1.8, "between_those_O_Å": 2.76, "nearest_O's_metals": "In at 2.18 Å (6 O), In at 2.28 Å (5 O), In at 2.33 Å (7 O)", "Bader_charge_e": 0.59}]}, "end_over_the_start_eV": {"r²SCAN": 0.05, "HSE06": 0.03, "DD-PBE0": 0.04, "HISS": 0.06, "HSE06, relaxed": 0.03}, "barrier_eV": {"r²SCAN": 0.62, "HSE06": 0.68, "DD-PBE0": 0.69, "HISS": 0.82, "HSE06, relaxed": 0.68}, "barrier's_range_across_methods": {"eV": 0.2, "percent_of_their_mean": 29}, "zero-point_change_eV": -0.14, "rates": {"100 °C": {"prefactor_THz": 1900.0, "log10_of_the_rate_per_second": {"r²SCAN": 6.9, "HSE06": 6.1, "DD-PBE0": 5.9, "HISS": 4.2, "HSE06, relaxed": 6.2}, "range_in_decades": 2.7, "H's_rate_over_D's": 4.8}, "250 °C": {"prefactor_THz": 480.0, "log10_of_the_rate_per_second": {"r²SCAN": 8.7, "HSE06": 8.1, "DD-PBE0": 8.0, "HISS": 6.8, "HSE06, relaxed": 8.2}, "range_in_decades": 1.9, "H's_rate_over_D's": 2.9}, "400 °C": {"prefactor_THz": 250.0, "log10_of_the_rate_per_second": {"r²SCAN": 9.7, "HSE06": 9.3, "DD-PBE0": 9.2, "HISS": 8.2, "HSE06, relaxed": 9.3}, "range_in_decades": 1.5, "H's_rate_over_D's": 2.3}}}, {"hop": "the proton moves to another O", "saddles_on_the_way": 2, "at_the_highest": "H turns on its O", "H_moves_Å": [2.97], "film's_change": {"furthest_move": "O by 0.63 Å", "move_over_0.5_Å": "1 O", "bonds_broken": "2 In–O", "bonds_made": "1 In–O"}, "saddle": {"its_unstable_mode_moves_most": "H", "hydrogen": [{"nearest_O_Å": 0.96, "next_O_Å": 2.33, "between_those_O_Å": 3.05, "nearest_O's_metals": "In at 2.06 Å (6 O), In at 2.11 Å (5 O)", "Bader_charge_e": 0.54}], "atoms_within_3.5_Å_of_the_moving_H_xyz": "H 0.00 0.00 0.00; O -0.27 0.78 -0.50; In 0.95 -2.10 0.22; O 1.81 -0.37 1.41; O 0.33 -1.54 -1.76; In -1.21 1.85 0.99; In 0.79 0.48 -2.29; O -1.40 -2.31 0.51; O 2.82 0.09 -1.49; O 0.22 1.76 2.66; O -2.83 0.59 1.48; O -3.02 -0.53 -1.50; O -0.07 3.44 0.17; Ga 1.51 0.46 3.07; O -1.14 0.56 -3.21; O -0.97 -0.85 3.23", "imaginary_wavenumber_cm⁻¹": 623}, "end": {"hydrogen_is": "a hydroxyl", "hydrogen": [{"nearest_O_Å": 1.006, "next_O_Å": 1.62, "between_those_O_Å": 2.6, "nearest_O's_metals": "Ga at 1.89 Å (4 O), In at 2.16 Å (5 O)", "Bader_charge_e": 0.61}]}, "end_over_the_start_eV": {"r²SCAN": -0.02, "HSE06": -0.07, "DD-PBE0": -0.07, "HISS": -0.11, "HSE06, relaxed": -0.1}, "barrier_eV": {"r²SCAN": 0.71, "HSE06": 0.73, "DD-PBE0": 0.73, "HISS": 0.8, "HSE06, relaxed": 0.71}, "barrier's_range_across_methods": {"eV": 0.1, "percent_of_their_mean": 13}, "zero-point_change_eV": -0.03, "rates": {"100 °C": {"prefactor_THz": 24.0, "log10_of_the_rate_per_second": {"r²SCAN": 3.8, "HSE06": 3.6, "DD-PBE0": 3.5, "HISS": 2.5, "HSE06, relaxed": 3.8}, "range_in_decades": 1.3, "H's_rate_over_D's": 1.6}, "250 °C": {"prefactor_THz": 21.0, "log10_of_the_rate_per_second": {"r²SCAN": 6.5, "HSE06": 6.3, "DD-PBE0": 6.3, "HISS": 5.6, "HSE06, relaxed": 6.5}, "range_in_decades": 0.9, "H's_rate_over_D's": 1.4}, "400 °C": {"prefactor_THz": 21.0, "log10_of_the_rate_per_second": {"r²SCAN": 8.0, "HSE06": 7.9, "DD-PBE0": 7.8, "HISS": 7.3, "HSE06, relaxed": 8.0}, "range_in_decades": 0.7, "H's_rate_over_D's": 1.4}}}]}, {"charge": "−1", "start": {"hydrogen_is": "H on metal", "hydrogen": [{"nearest_O_Å": 2.163, "its_metals": "In at 1.76 Å (5 O), In at 2.22 Å (6 O)", "Bader_charge_e": -0.45}]}, "search": "22 relaxations at neighbouring places, 12 NEBs and 18 saddles", "ionising": "It can give electrons to the conduction band, as it becomes a hydroxyl. In r²SCAN the lowest such way found has its top 1.02 eV over the start. That is only an upper bound, and has no rate, since the band lies well over its true edge at this k-point. That way is lower than any hop that was found at this charge, so in r²SCAN it would probably ionise first.", "hops": [{"hop": "H moves among the metals", "saddles_on_the_way": 1, "H_moves_Å": [3.32], "film's_change": {"furthest_move": "O by 0.74 Å", "move_over_0.5_Å": "4 O and 2 Ga", "bonds_broken": "5 In–O and 2 Ga–O", "bonds_made": "1 In–O"}, "saddle": {"its_unstable_mode_moves_most": "H", "hydrogen": [{"nearest_O_Å": 2.007, "its_metals": "In at 1.67 Å (4 O), In at 2.06 Å (6 O)", "Bader_charge_e": -0.33}], "atoms_within_3.5_Å_of_the_moving_H_xyz": "H 0.00 0.00 0.00; In -0.06 1.43 0.86; O 1.64 -0.72 -0.90; In -0.52 -1.45 -1.37; O -1.53 -1.31 0.60; O 1.59 2.23 -0.18; In 0.01 -2.38 1.60; Ga 2.31 0.88 -1.51; O -1.81 2.29 -0.09; O -2.14 0.01 -2.00; O 1.62 0.93 2.42; O 0.03 -3.29 -0.38; O 0.09 2.03 -2.67; O -1.07 1.79 2.69; In 3.19 -1.11 0.50", "imaginary_wavenumber_cm⁻¹": 368}, "end": {"hydrogen_is": "H on metal", "hydrogen": [{"nearest_O_Å": 2.269, "its_metals": "In at 1.80 Å (6 O), In at 1.95 Å (6 O)", "Bader_charge_e": -0.37}]}, "end_over_the_start_eV": {"r²SCAN": 1.16, "HSE06": 1.15, "DD-PBE0": 1.15, "HISS": 1.14, "HSE06, relaxed": 1.19}, "barrier_eV": {"r²SCAN": 1.69, "HSE06": 1.59, "DD-PBE0": 1.59, "HISS": 1.47, "HSE06, relaxed": 1.63}, "barrier's_range_across_methods": {"eV": 0.22, "percent_of_their_mean": 14}, "zero-point_change_eV": 0.03, "rates": {"100 °C": {"prefactor_THz": 7.5, "log10_of_the_rate_per_second": {"r²SCAN": -10.0, "HSE06": -8.6, "DD-PBE0": -8.6, "HISS": -7.0, "HSE06, relaxed": -9.2}, "range_in_decades": 3.0, "H's_rate_over_D's": 1.4}, "250 °C": {"prefactor_THz": 9.8, "log10_of_the_rate_per_second": {"r²SCAN": -3.3, "HSE06": -2.4, "DD-PBE0": -2.3, "HISS": -1.2, "HSE06, relaxed": -2.8}, "range_in_decades": 2.2, "H's_rate_over_D's": 1.3}, "400 °C": {"prefactor_THz": 11.0, "log10_of_the_rate_per_second": {"r²SCAN": 0.4, "HSE06": 1.1, "DD-PBE0": 1.2, "HISS": 2.1, "HSE06, relaxed": 0.8}, "range_in_decades": 1.7, "H's_rate_over_D's": 1.3}}}]}], "note_on_the_runs": "A run of rough relaxations has up to four, with the time of all and the steps of the longest.", "run_times": ["rough r²SCAN relaxations of a search, in our DFT code, 10 runs (181 atoms): 415 to 1,918 s each on 4 vCPUs (AMD EPYC, Intel Xeon).", "rough r²SCAN bands, with their saddles and descents, in our DFT code, 41 runs (181 atoms): 94 to 7,308 s each on 8 vCPUs (AMD EPYC, Intel Xeon).", "rough r²SCAN bands, with their saddles and descents, in our DFT code, 5 runs (181 atoms): 165 to 3,361 s each on 4 vCPUs (AMD EPYC, Intel Xeon).", "r²SCAN saddle search and single point, in our DFT code, 5 runs (181 atoms): 499 to 1,458 s each on 8 vCPUs (Intel Xeon).", "single points in HSE06, DD-PBE0, HISS, with the search for lower states, in our DFT code, 8 runs (181 atoms): 44 to 66 s each on one H100.", "HSE06 saddle search and single point, in our DFT code, 4 runs (181 atoms): 38 to 40 s each on one H100.", "r²SCAN relaxation and single point, in our DFT code, 4 runs (181 atoms): 233 to 721 s each on 8 vCPUs (AMD EPYC, Intel Xeon).", "HSE06 relaxation and single point, in our DFT code, 4 runs (181 atoms): 30 to 38 s each on one H100.", "the whole cell's rough r²SCAN force constants, by finite differences, in our DFT code, 6 runs (181 atoms): 228 to 272 s each on one H100."]}